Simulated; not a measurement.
{"material": "amorphous Si₉₃Al₇ oxynitride with 35% N", "nominal_atomic_percent": {"Al": 2.62, "N": 21.9, "O": 40.68, "Si": 34.8}, "how_its_cells_were_made": "The learned potential PET-MAD-S 1.6 cooled 6 melts of about 102 atoms (starting temperature 3600 to 4500 K) at 78 to 99 K/ps, with its pressure corrected to DFT's, to 45% of their starting temperature, and then to 300 K in a few ps. VASP, in r²SCAN+rVV10 without spin, then relaxed each glass's atoms and volume at 0 K. Springs kept the hot anions from pairing. So fast a quench leaves more disorder than a real glass has, and the composition may really crystallise or unmix.", "cell": "Number 1 of 6. One cell's values scatter about the glass's.", "atoms_in_the_cell": {"Al": 3, "N": 23, "O": 42, "Si": 36}, "structure": {"method": "A learned potential's quench, last relaxed in r²SCAN+rVV10 by our DFT code.", "cubic_cell_side_angstrom": 11.123, "positions_angstrom": {"Al": [[3.45, 4.81, 0.78], [8.21, 9.49, 3.27], [2.04, 8.88, 9.23]], "N": [[3.14, 4.29, 7.38], [6.38, 5.85, 2.3], [5.09, 5.68, 9.15], [9.44, 8.59, 11.01], [7.84, 3.42, 1.94], [3.07, 0.97, 3.21], [5.72, 4.18, 5.97], [8.63, 3.92, 6.67], [1.29, 9.82, 3.51], [1.41, 0.94, 1.44], [2.36, 0.09, 5.74], [8.1, 6.32, 9.76], [5.39, 10.43, 0.23], [0.21, 7.51, 1.74], [9.69, 4.22, 0.04], [2.63, 3.7, 2.09], [10.16, 6.34, 6.68], [10.0, 4.39, 8.75], [3.53, 6.1, 2.13], [9.98, 0.27, 0.26], [7.66, 9.8, 1.6], [9.19, 2.06, 9.19], [10.77, 7.59, 4.16]], "O": [[5.09, 8.26, 1.32], [2.29, 7.58, 8.08], [0.37, 2.28, 10.57], [2.8, 4.91, 10.31], [5.82, 10.74, 6.06], [3.82, 1.78, 0.63], [10.41, 2.54, 1.88], [8.26, 11.03, 6.89], [4.36, 9.04, 7.27], [9.96, 5.16, 2.56], [6.81, 8.39, 10.5], [3.48, 4.82, 4.64], [5.49, 7.48, 3.84], [0.94, 8.77, 10.55], [1.23, 5.54, 3.56], [7.86, 10.92, 10.19], [4.3, 3.07, 9.49], [10.8, 6.48, 10.29], [5.62, 3.31, 3.37], [6.18, 1.69, 10.5], [5.23, 3.92, 0.78], [10.02, 10.65, 8.66], [2.42, 8.38, 5.62], [1.68, 1.88, 7.71], [7.9, 10.69, 4.38], [4.47, 1.89, 5.28], [8.07, 7.85, 3.67], [3.91, 0.52, 7.78], [2.06, 2.68, 5.27], [10.03, 9.11, 6.34], [8.38, 8.68, 8.37], [7.08, 6.05, 7.35], [5.99, 10.68, 8.68], [7.59, 5.66, 4.79], [7.02, 1.85, 5.32], [0.41, 3.96, 6.66], [2.99, 9.82, 1.56], [4.21, 6.58, 6.37], [1.68, 10.31, 8.26], [3.51, 8.97, 10.15], [7.19, 3.95, 8.98], [9.96, 9.74, 2.46]], "Si": [[10.18, 4.75, 7.01], [3.36, 7.81, 6.94], [6.69, 5.57, 8.88], [6.26, 0.13, 10.14], [5.75, 2.8, 4.92], [7.25, 0.27, 5.64], [9.19, 9.97, 0.88], [10.27, 7.61, 5.76], [4.02, 9.47, 0.4], [2.72, 4.99, 3.22], [7.26, 4.94, 6.2], [1.86, 3.26, 6.81], [0.06, 8.72, 2.94], [3.01, 1.45, 4.82], [2.01, 9.77, 5.03], [11.07, 1.48, 0.84], [6.42, 9.17, 0.72], [9.3, 0.47, 9.78], [4.91, 2.6, 10.88], [4.16, 4.97, 6.13], [3.84, 4.61, 9.06], [6.4, 4.1, 2.13], [5.01, 10.5, 7.43], [2.13, 10.89, 2.41], [10.98, 7.82, 0.05], [9.54, 5.5, 10.06], [8.25, 8.02, 9.86], [2.33, 0.41, 7.5], [8.5, 3.36, 8.29], [2.75, 2.06, 1.84], [11.06, 6.26, 2.95], [6.98, 6.68, 3.72], [9.15, 9.85, 7.55], [4.97, 6.87, 2.39], [9.38, 3.83, 1.69], [10.29, 3.16, 9.98]]}}, "density": {"method": "The volume that VASP's r²SCAN+rVV10 gave after the learned potential's quench.", "known_error": "It was 4% from the measured density (root mean square) in 45 oxide glasses and dense films.", "g_per_cm3": 2.52}, "thermal_conductivity": {"method": "Calculated by the harmonic theory of Allen and Feldman, in r²SCAN+rVV10 without spin, by our plane-wave PAW DFT code. That relaxed the cell's atoms again at its volume, to 0.003 eV/Å, and found its force constants by perturbation theory, at 500 eV and Γ. They were interpolated to 4×4×4 wavevectors, with the long-ranged forces of the Born charges. A mode's diffusivity sums its couplings to the others by the heat flux, and we gave that sum's delta function a Gaussian's standard deviation of 1.5 meV, which is four spacings of the lower half of the modes. The modes have Bose–Einstein statistics, and the structure is frozen at every temperature. Anharmonicity, the long free paths of sound waves, any electrons' heat and a film's interfaces are left out.", "known_error": "It usually reads low, and it failed its check on films. For about 55 bulk oxide glasses at room temperature, it gave a median 0.8 of the measured value, and 0.65 to 1.1 for eight in ten. About a quarter of those were measured as diffusivities, which we multiplied by our own heat capacities. For 19 oxide and nitride films the median was 0.8 too, but that range was 0.5 to 1.6, and it predicted the changes between one laboratory's films no better than assuming none. In–Zn and In–Ga–Zn oxides read 0.45 to 0.75, and no oxide of Hf or Zr could be checked. Other temperatures are nearly unchecked, and the cold values can be much lower still, as Si₃N₄'s was at 100 K.", "at_300_k_w_per_m_k": 1.0, "along_x_y_and_z_at_300_k_w_per_m_k": [0.846, 1.1, 1.05], "by_temperature_w_per_m_k": {"100 K": 0.428, "150 K": 0.64, "200 K": 0.797, "250 K": 0.913, "300 K": 1.0, "400 K": 1.12, "500 K": 1.2, "600 K": 1.25}}, "dielectric_response": {"method": "Perturbation theory in r²SCAN+rVV10 by our DFT code, on a shifted 2×2×2 mesh, with the ions' part from the harmonic modes at Γ. One soft mode can dominate that part in a cell.", "known_error": "These weren't themselves checked against measurements. In 356 oxide cells both constants were a median 2% above those of a method in VASP, whose static constant erred by about 25% against measured oxides. That one was 1.6 to 1.8 times too high for five of nine films with much La or Zr, and only 0.4 to 0.6 of the four highest measured constants, those of Nb₂O₅, SrTa₂O₆, LaLuO₃ and a bismuth borate.", "electronic_dielectric_constant": 2.75, "static_dielectric_constant": 5.28, "mean_born_charges_e": {"Al": 2.66, "N": -2.09, "O": -1.77, "Si": 3.18}}, "run_times": ["r²SCAN+rVV10 relaxation, perturbation theory with a field and Allen–Feldman sums in our DFT code (104 atoms): 377 s on 16 vCPUs (AMD EPYC)."]}